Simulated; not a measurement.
{"formula": "SrScPt", "space_group": "P4/nmm", "property": "plasma frequency and Fermi velocity", "method": {"name": "r²SCAN", "program": "The DFT code and BoltzTraP2 26.3.1", "known_error": "In our tests on 28 metals, its plasma frequencies missed the measured ones by 13% in the median and were mostly too high, most of all in the magnets Fe and FeSn, at 1.7 and 2.6 times the measured."}, "notes": ["BoltzTraP2 interpolated the bands from 792 irreducible k-points. The sums over the Fermi surface are at 300 K, without spin–orbit coupling. The plasma frequency is Drude's, unscreened. All electrons are taken to have one mean free path λ, which isn't calculated. Correlations that make electrons heavier are left out."], "structure": {"origin_choice": 2, "cell": {"a": 4.532, "c": 7.922}, "sites": [["Sr", "2c", 0.25, 0.25, 0.3546], ["Sc", "2a", 0.75, 0.25, 0], ["Pt", "2c", 0.25, 0.25, 0.8107]], "relaxed_in": "r²SCAN", "starting_structure": "a calculated one from the Open Quantum Materials Database"}, "values": {"plasma_frequency_eV": 2.86, "rms_fermi_velocity_1e5_m_per_s": 2.99, "resistivity_times_mean_free_path_1e-16_ohm_m2": 20.0, "lowest_plasma_frequency_eV": 1.71, "highest_plasma_frequency_eV": 3.28, "resistivity_times_mean_free_path_along_best_axis_1e-16_ohm_m2": 15.4, "resistivity_times_mean_free_path_along_worst_axis_1e-16_ohm_m2": 49.4}, "ground_state": {"method": "r²SCAN", "program": "dft", "energy_above_hull_meV_per_atom": 5, "magnetic_order": "none"}, "notes_on_the_results": {"notes": ["The plasma frequency is 3.28 eV in the ab plane and 1.71 along c, with a root mean square of 2.86. On their own k-mesh, these sums have 0.95 states per eV and atom at the Fermi level.", "The resistivity times λ is 15.4 × 10⁻¹⁶ Ω m² in the ab plane and 49.4 along c, with a harmonic mean of 20.0."]}, "run_times": {"this_property": ["r²SCAN single point with band energies, 2 runs (6 atoms, 294 k-points): 17 s (bands at 54 k-points) and 23 s (bands at 129 k-points) on 4 vCPUs (AMD EPYC).", "r²SCAN single point with band energies, 5 runs (6 atoms, 294 k-points): from 11 s (bands at 300 k-points) to 18 s (bands at 320 k-points) on 16 vCPUs (AMD EPYC), summing to 76 s.", "BoltzTraP2, band interpolation and Boltzmann transport, 4 runs (6 atoms, 5 bands): from 3 s (54 irreducible k-points) to 8 s (792 irreducible k-points) on 4 vCPUs (AMD EPYC), summing to 19 s.", "Together these used 24 vCPU-minutes."]}}